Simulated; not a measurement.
{"formula": "NiIr4", "space_group": "I4/m", "property": "magnetic ordering temperature, exchange couplings and magnons", "method": {"name": "r²SCAN linear response, with a classical Monte Carlo", "program": "The DFT code and UppASD 6.0.2"}, "notes": ["The spins are turned slightly, with all the electrons free to relax, and the energy is mapped on E = −Σ J e·e over pairs of unit vectors, so a positive J favours parallel spins.", "The Curie–Weiss temperature is much rougher than an ordering temperature, and can have the wrong sign where couplings compete.", "A coupling's neighbours are the number of such pairs that an atom of its first site has, on average.", "The values leave out spin–orbit coupling.", "The remaining notes are on the crystal's structure and ground state.", "r²SCAN can give a metal moments that are too large, or that the real one lacks, and can choose the wrong order."], "caution": "Some of these results are doubtful; see the notes after them.", "values": {"curie_temperature_K": 205, "mean_field_temperature_K": 225, "curie_weiss_temperature_K": 225, "model_keeps_the_order": true, "magnon_bandwidth_meV": 141, "mean_spins_with_what_they_induce_μB": {"Ni": 1.26}, "chief_couplings": [{"pair": "Ni–Ni", "distance_Å": 3.78, "neighbours": 2, "J_meV": 2.81}, {"pair": "Ni–Ni", "distance_Å": 4.64, "neighbours": 8, "J_meV": 3.33}, {"pair": "Ni–Ni", "distance_Å": 5.99, "neighbours": 4, "J_meV": -0.97}, {"pair": "Ni–Ni", "distance_Å": 7.08, "neighbours": 16, "J_meV": 1.35}, {"pair": "Ni–Ni", "distance_Å": 9.66, "neighbours": 8, "J_meV": -0.53}, {"pair": "Ni–Ni", "distance_Å": 9.66, "neighbours": 16, "J_meV": -0.17}, {"pair": "Ni–Ni", "distance_Å": 11.36, "neighbours": 2, "J_meV": -0.61}, {"pair": "Ni–Ni", "distance_Å": 11.36, "neighbours": 8, "J_meV": -0.12}, {"pair": "Ni–Ni", "distance_Å": 13.39, "neighbours": 12, "J_meV": 1.6}, {"pair": "Ni–Ni", "distance_Å": 13.39, "neighbours": 12, "J_meV": 0.1}]}, "structure": {"cell": {"a": 5.993, "c": 3.783}, "sites": [["Ni", "2a", 0, 0, 0], ["Ir", "8h", 0.2016, 0.3983, 0]], "relaxed_in": "r²SCAN", "starting_structure": "a calculated one from the Alexandria database"}, "ground_state": {"method": "r²SCAN", "program": "dft", "energy_above_hull_meV_per_atom": 17, "magnetic_order": "ferromagnetic"}, "notes_on_the_results": {"notes": ["In this calculation it is a metal. The moment on Ir (0.13 μB) counts as induced, and not as a spin. Induced moments are by Hirshfeld's partitioning.", "All of one atom's couplings add up to: Ni +58.1 meV. The model fades them out between 12 and 24 Å, and each sum is of the faded ones, though the chief couplings are given whole.", "In the model this order is stable against every small turn, so no spiral, canting or other order lies lower.", "The magnons are from linear spin-wave theory without anisotropy, and the stiffness D of ħω = Dq² is 938 meV Å², the geometric mean of three principal values that run from 840 to 1200. That is an exchange stiffness A of 6.9 pJ/m. But the long waves depend too much on distant couplings for that to be given as a value. The higher magnons would be broadened by the electrons' spin flips.", "The response is on a k-mesh of 2,197 points, with a smearing of 0.1 eV.", "A metal's distant couplings converge slowly. In our test on 142 metals of up to 16 atoms, by the force theorem, a k-mesh 1.5 times as fine, with the couplings faded out by 36 Å, changed the mean-field temperature by a median 1%. It changed those stiffnesses and magnon speeds that we would give as values by a median 3%, and one in ten by over 14%, and it reversed the order's stability against small turns in 9 of the metals."]}, "run_times": {"this_property": ["r²SCAN single point (5 atoms, 256 k-points, spin-polarised, light settings): 5 s on 4 vCPUs (AMD EPYC).", "r²SCAN single point with exchange couplings (5 atoms, 13×13×13 k-mesh, spin-polarised): 10 min on 8 vCPUs (Intel Xeon).", "UppASD, classical Heisenberg Monte Carlo temperature scan with the model's ground state and spin waves (1 spin and 422 couplings per cell, supercells of some thousands of spins): 8.1 min on 2 vCPUs (Intel Xeon).", "Together these used 98 vCPU-minutes."]}}